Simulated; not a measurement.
{"title": "On fluorinated β-Ga₂O₃(010), with 11.6 F per nm², SiCl₄ hands one Cl to one Ga atom, and leaves with one of the surface's halogen atoms", "sort": "barrier of a ligand exchange", "process": "A model of a step in thermal atomic layer etching. Materials and reagents are varied systematically, so this pair needn't be a known or workable etch.", "equation": "F* + SiCl₄ → Cl* + SiFCl₃", "notation": "A star marks what is bound to the surface. Each gas is the one written molecule, though some would condense or form dimers, as those of Al and Ga do strongly.", "surface": "fluorinated β-Ga₂O₃(010), with 11.6 F per nm². The reacting atom is one of the top Ga atoms, chosen for its bonds to F. It starts with 3 F and 2 O as neighbours, of which no F is terminal. Only paths that hand the ligand to that atom were searched.", "series": [{"series": "On fluorides and fluorinated surfaces, SiCl₄ hands one Cl to a metal atom, and leaves with one of the surface's halogen atoms", "what_changes": "the surface", "here": "fluorinated β-Ga₂O₃(010), with 11.6 F per nm²"}, {"series": "On fluorinated β-Ga₂O₃(010), with 11.6 F per nm², a reagent hands one Cl to one Ga atom, and leaves with one of the surface's halogen atoms", "what_changes": "the reagent", "here": "SiCl₄"}, {"series": "On fluorinated β-Ga₂O₃(010), with 11.6 F per nm², MCl₄ hands one Cl to one Ga atom, and leaves with one of the surface's halogen atoms", "what_changes": "the central atom M", "here": "Si"}, {"series": "On fluorinated β-Ga₂O₃(010), with 11.6 F per nm², a compound of Si hands one Cl to one Ga atom, and leaves with one of the surface's halogen atoms", "what_changes": "the ligands that stay", "here": "SiCl₄"}, {"series": "On fluorinated β-Ga₂O₃(010), with 11.6 F per nm², SiCl₄ hands one Cl after another to one Ga atom", "what_changes": "the number that the atom has already", "here": 0}, {"series": "On fluorinated β-Ga₂O₃(010), with 11.6 F per nm², SiL₄ hands one L to one Ga atom, and leaves with one of the surface's halogen atoms", "what_changes": "the ligand L", "here": "Cl"}], "method": {"slab": "The slab was cut from the bulk crystal, with 6 planes, of which the lowest 2 are held. Some of the top layer's O were each exchanged for two F, at places that were sought with the learned potential PET-MAD and ranked in r²SCAN+rVV10. Its back has the same ending, which is held too. For this record DFT relaxed all but the 48 held atoms of the slab's 136 (Ga₄₈O₅₆F₃₂), in a periodic cell of 11.59 by 12.21 Å at 104° (1.37 nm²) that is 27.5 Å high.", "dft": "Plane-wave PAW DFT, with a cutoff of 570 eV (around which the plane waves fade out), the Γ point alone, Gaussian smearing of 0.02 eV and a dipole correction. Each gas is one molecule in a box, at the same cutoff. Structures were converged on r²SCAN+rVV10's own forces, to 0.03 eV/Å unless a doubt says otherwise, by our optimiser, in which a learned potential only chooses the next point. Each energy is then a single point with a search for lower electronic states, magnetic ones included. The values in HSE06-D3(BJ), rev-vdW-DF2, RPBE and ωB97M-V are such single points on r²SCAN+rVV10's structures, and not those methods' own minima or saddles. RPBE has no dispersion term, so can put a state that dispersion binds, as it does a large adsorbed molecule, far too high.", "search": "Paths were searched with the potential PET-MAD (PET-MAD-S 1.6, learned from r²SCAN without spin), with D3(BJ) added. From 64 choices of reacting atoms it relaxed 196 poses with the bonds half made, tried to climb from 21 of them to saddles, and drove the bonds from 20 other starts, and found 16 paths, repeats included. The choices were of these sorts: Si goes to a terminal F that isn't bonded to that Ga atom; Si goes to a bridging F of the same Ga atom; Si goes to a bridging F that isn't bonded to that Ga atom. 3 of the lowest paths were then tried in DFT. The record gives one that runs downhill from the gas if there is one, and otherwise the lowest, preferring those without side reactions. Each saddle has a negative curvature in DFT, and was followed down on both sides. A lower path, or another reaction altogether, may exist. Where a path's products lie above its saddle, it was ranked mostly by their energy in the potential. The chosen path began with the reagent's centre already on the anion, so DFT also sought the way there, by drawing that bond apart. The potential also searched for deeper bound states, from about 30 starts in which the ligand had already passed.", "zero_point_terms": "They are harmonic, from the vibrations of 13 atoms at and around the reacting bonds, with all the others held.", "warnings": "The optimiser's points go through the program's interface for dynamics, which can warn of a trajectory's energy whenever the search jumps to an unrelated structure. A real change of electronic state at a given structure shows against its single point, and is then listed as a doubt."}, "known_errors": ["This sort missed our check against the temperatures at which chlorosilanes begin to exchange Cl for F on fluoride powders, which tests only an order. Over 14 cases, the path's highest point over the free reagent in r²SCAN+rVV10 put 16 of 22 like pairs (73%) in the measured order, where the mark was 75% and chance gives 50%. No other reagent or sort of surface was tested. Si(CH₃)₄, which doesn't react, lay above SiCl₄ on 5 of the 5 fluorides that have both values, where the mark was 5 of 6. No single step's measured barrier was found.", "A search with twice the effort and another seed led DFT to a highest saddle or a product over 0.1 eV lower in 8 of 28 repeated cases (by up to 1.19 eV), and to another sort of outcome in 3. On bare oxides alone, it found a lower one in 4 of 7. A finer k-mesh changed 14 cases' energies by 0.003 eV on average (0.4% of their mean size), and by at most 0.01.", "Molecules and crystals passed our check of the changes between like cases, against measured or tabulated enthalpies, which include the vibrations that these energies lack. r²SCAN+rVV10's mean errors, with their shares of the enthalpies' mean size, were 0.17 eV (5%) for 19 sublimations of halides, 0.10 eV (9%) for 13 gaseous dimers and adducts, 0.31 eV (33%) for 9 gas reactions that each exchange two to four F for Cl (half of it from InF₃ alone) and 0.33 eV (35%) for 4 reactions that form gaseous acetylacetonates. In the first two groups its values mostly lie above the enthalpies. On r²SCAN+rVV10's structures the four shares were 4, 8, 50 and 52% in HSE06-D3(BJ); 11, 10, 39 and 46% in rev-vdW-DF2; 43, 42, 41 and 53% in RPBE; 4, 5, 35 and 24% in ωB97M-V.", "Energies are electronic ones, extrapolated to no smearing, with no zero-point, thermal or entropy terms and no spin–orbit coupling. They hold for this slab and coverage, and the slab's size wasn't varied for this case."], "doubts": ["Some of these results are doubtful; see the notes after them."], "reacting_bonds": {"site_and_mechanism": "Si goes to a terminal F that isn't bonded to that Ga atom", "bonds_to_form": ["Cl141–Ga125", "Si137–F134"], "bonds_to_break": ["Si137–Cl141"]}, "outcome": "One saddle was found on the path. Off this path, a larger rise is the leaving molecule's desorption (with any later settling of the surface), after the exchange, from the most strongly bound state that a separate search found.", "values": [{"quantity": "barrier", "definition": "The energy of the saddle less that of the path's start.", "eV": {"r²SCAN+rVV10": 0.41, "HSE06-D3(BJ)": 0.42, "rev-vdW-DF2": 0.38, "RPBE": 0.4, "ωB97M-V": 0.39}, "agreement": "The slab's 4 methods with dispersion span 0.04 eV, or 10% of r²SCAN+rVV10's value.", "zero_point_term_to_add_eV": {"r²SCAN+rVV10": -0.01}}, {"quantity": "saddle's energy from the gas", "definition": "The energy of the saddle less that of the reactants apart. It's negative where the saddle lies below the gas's level.", "eV": {"r²SCAN+rVV10": -0.37, "HSE06-D3(BJ)": -0.31, "rev-vdW-DF2": -0.13, "RPBE": 1.08, "ωB97M-V": -0.33}, "agreement": "The slab's 4 methods with dispersion agree on the sign, and span 0.24 eV, or 65% of r²SCAN+rVV10's value. RPBE, without dispersion, has the opposite sign to r²SCAN+rVV10.", "zero_point_term_to_add_eV": {"r²SCAN+rVV10": 0.02}}, {"quantity": "reverse barrier", "definition": "The energy of the saddle less that of the path's end.", "eV": {"r²SCAN+rVV10": 0.5, "HSE06-D3(BJ)": 0.53, "rev-vdW-DF2": 0.48, "RPBE": 0.57, "ωB97M-V": 0.53}, "agreement": "The slab's 4 methods with dispersion span 0.05 eV, or 10% of r²SCAN+rVV10's value.", "zero_point_term_to_add_eV": {"r²SCAN+rVV10": -0.01}}, {"quantity": "largest rise", "definition": "Each method's own largest rise from one state to a later one, between the reactants and the products, among the path's states that it calculated. In r²SCAN+rVV10 it's from the path's start to the saddle.", "eV": {"r²SCAN+rVV10": 0.41, "HSE06-D3(BJ)": 0.42, "rev-vdW-DF2": 0.38, "RPBE": 1.08, "ωB97M-V": 0.39}, "agreement": "The slab's 4 methods with dispersion span 0.04 eV, or 10% of r²SCAN+rVV10's value.", "zero_point_term_to_add_eV": {"r²SCAN+rVV10": -0.01}}, {"quantity": "adsorption energy", "definition": "The energy of the path's start less that of the reactants apart. It's negative where the gas binds. That state is a chemically bound adduct, with Si137–F134 formed. Only places near the reacting sites were searched.", "eV": {"r²SCAN+rVV10": -0.78, "HSE06-D3(BJ)": -0.72, "rev-vdW-DF2": -0.51, "RPBE": 0.68, "ωB97M-V": -0.73}, "agreement": "The slab's 4 methods with dispersion agree on the sign, and span 0.27 eV, or 35% of r²SCAN+rVV10's value. RPBE, without dispersion, has the opposite sign to r²SCAN+rVV10.", "zero_point_term_to_add_eV": {"r²SCAN+rVV10": 0.03}}, {"quantity": "reaction energy", "definition": "The energy of the products apart less that of the reactants apart. It's negative where the step releases energy. The surface after was relaxed from this path's end, and may not be in its lowest form.", "eV": {"r²SCAN+rVV10": -0.87, "HSE06-D3(BJ)": -0.88, "rev-vdW-DF2": -0.81, "RPBE": -0.67, "ωB97M-V": -0.89}, "agreement": "The slab's 4 methods with dispersion agree on the sign, and span 0.08 eV, or 9% of r²SCAN+rVV10's value. RPBE, without dispersion, has the same sign as r²SCAN+rVV10.", "zero_point_term_to_add_eV": {"r²SCAN+rVV10": 0.01}}, {"quantity": "reaction energy before anything leaves", "definition": "The energy of the path's end less that of the reactants apart.", "eV": {"r²SCAN+rVV10": -0.87, "HSE06-D3(BJ)": -0.84, "rev-vdW-DF2": -0.61, "RPBE": 0.51, "ωB97M-V": -0.87}, "agreement": "The slab's 4 methods with dispersion agree on the sign, and span 0.26 eV, or 30% of r²SCAN+rVV10's value. RPBE, without dispersion, has the opposite sign to r²SCAN+rVV10.", "zero_point_term_to_add_eV": {"r²SCAN+rVV10": 0.03}}, {"quantity": "desorption energy of what leaves", "definition": "The energy of the products apart less that of the path's end. It includes the surface's relaxation afterwards, and no barrier to it was searched for.", "eV": {"r²SCAN+rVV10": 0.0, "HSE06-D3(BJ)": -0.04, "rev-vdW-DF2": -0.2, "RPBE": -1.18, "ωB97M-V": -0.03}, "agreement": "The slab's 4 methods with dispersion span 0.20 eV.", "zero_point_term_to_add_eV": {"r²SCAN+rVV10": -0.02}}, {"quantity": "reaction energy once the surface has settled", "definition": "The same equation's energy, with the surface after in the lowest form that a separate search found for the ligand on that atom. It was relaxed by DFT, at a cutoff of 570 eV throughout, and no path to it was calculated. This record's doubts don't cover that form.", "eV": {"r²SCAN+rVV10": -0.93, "rev-vdW-DF2": -0.86, "RPBE": -0.68, "HSE06-D3(BJ)": -0.97, "ωB97M-V": -0.91}, "agreement": "The slab's 4 methods with dispersion agree on the sign, and span 0.11 eV, or 12% of r²SCAN+rVV10's value. RPBE, without dispersion, has the same sign as r²SCAN+rVV10."}, {"quantity": "energy of the deepest bound state that a separate search found", "definition": "From the reactants apart. The potential proposed it, and DFT relaxed it. The way into it wasn't calculated. In it the exchange is done, and the molecule that is to leave is still adsorbed. It has the bonds Ga125–Cl140 2.35, Ga126–Cl140 2.36, Ga128–F132 2.16, F132–Si137 1.62, Si137–Cl138 2.01, Si137–Cl139 2.00 and Si137–Cl141 2.01 Å.", "eV": {"r²SCAN+rVV10": -1.71, "HSE06-D3(BJ)": -1.68, "rev-vdW-DF2": -1.38, "RPBE": -0.29, "ωB97M-V": -1.68}, "agreement": "The slab's 4 methods with dispersion agree on the sign, and span 0.33 eV, or 19% of r²SCAN+rVV10's value. RPBE, without dispersion, has the same sign as r²SCAN+rVV10."}, {"quantity": "rise from that state", "definition": "The energy of the leaving gas and the surface that this state leaves (which is lower than the surface after the step), less that state's. It is the leaving molecule's desorption (with any later settling of the surface), after the exchange, from the most strongly bound state that a separate search found. It matters only if the molecule reaches that state. The other values count from the path's own states.", "eV": {"r²SCAN+rVV10": 0.78, "HSE06-D3(BJ)": 0.71, "rev-vdW-DF2": 0.52, "RPBE": -0.39, "ωB97M-V": 0.77}, "agreement": "The slab's 4 methods with dispersion span 0.26 eV, or 33% of r²SCAN+rVV10's value. RPBE, without dispersion, has the opposite sign to r²SCAN+rVV10."}], "rate_constants": {"about": "log₁₀ of rates in s⁻¹ over one saddle at one site, by harmonic transition-state theory. Each takes its method's energies, and r²SCAN+rVV10's quantum vibrations of the atoms that the zero-point terms cover, with those under 50 cm⁻¹ raised to that. The spread is that of the methods with dispersion. It isn't the whole error, since tunnelling, other paths, anharmonic motion and the other atoms' entropy are left out. None is given where a barrier is too low for the theory, or from a molecule that the method binds by under 3kT. They haven't been checked against measurements, and aren't rates of growth or etching.", "tables": [{"of": "From the gas over the saddle. It's for a free site and an ideal gas at 1 Torr, and holds while adsorbed molecules mostly desorb again. None is given where they would mostly fill the site.", "rates": [{"celsius": 150, "log10_per_second": {"r²SCAN+rVV10": 4.0, "HSE06-D3(BJ)": 3.3, "rev-vdW-DF2": 1.2, "RPBE": -13.2, "ωB97M-V": 3.6}, "spread_in_decades": 2.8}, {"celsius": 250, "log10_per_second": {"r²SCAN+rVV10": 3.4, "HSE06-D3(BJ)": 2.8, "rev-vdW-DF2": 1.1, "RPBE": -10.6, "ωB97M-V": 3.0}, "spread_in_decades": 2.3}, {"celsius": 350, "log10_per_second": {"r²SCAN+rVV10": 2.9, "HSE06-D3(BJ)": 2.4, "rev-vdW-DF2": 1.0, "RPBE": -8.8, "ωB97M-V": 2.6}, "spread_in_decades": 1.9}]}, {"of": "From the path's start over the saddle. The molecule can desorb instead, so this doesn't rank gases by how readily they react.", "rates": [{"celsius": 150, "log10_per_second": {"r²SCAN+rVV10": 8.0, "HSE06-D3(BJ)": 7.9, "rev-vdW-DF2": 8.4, "RPBE": null, "ωB97M-V": 8.2}, "spread_in_decades": 0.5}, {"celsius": 250, "log10_per_second": {"r²SCAN+rVV10": 9.0, "HSE06-D3(BJ)": 8.9, "rev-vdW-DF2": 9.2, "RPBE": null, "ωB97M-V": 9.1}, "spread_in_decades": 0.3}, {"celsius": 350, "log10_per_second": {"r²SCAN+rVV10": 9.6, "HSE06-D3(BJ)": 9.5, "rev-vdW-DF2": 9.8, "RPBE": null, "ωB97M-V": 9.7}, "spread_in_decades": 0.3}]}]}, "notes": ["Once the gas had left, the ligand moved to another atom, from Ga125 to Ga118.", "The bond Si137–F134 is already made at the path's start, so the reagent is chemically bound there. A rough scan in DFT found no higher saddle on the way into that adduct."], "states": {"about": "All of these are r²SCAN+rVV10's, unless a key names another method. An atom's number is its place in the cell, and a bonded neighbour is any atom within about 1.3 times the sum of the covalent radii, which at a saddle can be a mere contact. Energies count from the surface before the step, with any arriving gas far away. An imaginary wavenumber is from DFT's curvature along a direction that the optimiser's model gave, so its size is a lower limit. A slab's gap and edges are those of the whole thin slab at its k-points, surface states and underside included, so they aren't the material's own. Where a molecule has no bound empty level, its LUMO is a state of its box. The dipole is the whole cell's, and is positive where its positive end is on top.", "in_order": [{"state": "the surface before the step", "is": "a minimum", "bonded_neighbours_Å": {"Ga125": "O102 1.85, O116 1.87, F109 1.93, F131 1.94, F129 1.98", "F134": "Ga118 1.74"}, "bader_charges_e": {"Ga125": 2.11, "F134": -0.72}, "gap_eV": {"r²SCAN+rVV10": 3.34, "HSE06-D3(BJ)": 4.58}, "band_edges_from_the_vacuum_eV": {"r²SCAN+rVV10": {"highest_filled": -8.92, "lowest_empty": -5.59}, "HSE06-D3(BJ)": {"highest_filled": -9.83, "lowest_empty": -5.24}}, "dipole_e_Å": 0.0}, {"state": "the arriving gas", "is": "a molecule of SiCl₄", "lengths_Å": {"Si137–Cl141": 2.02}, "bonded_neighbours_Å": {"Si137": "Cl141 2.02, Cl138 2.02, Cl139 2.02, Cl140 2.02", "Cl141": "Si137 2.02"}, "bader_charges_e": {"Si137": 3.03, "Cl141": -0.76}, "homo_lumo_gap_eV": {"r²SCAN+rVV10": 7.08, "HSE06-D3(BJ)": 7.89}}, {"state": "the path's start", "is": "a minimum", "energy_eV": -0.78, "lengths_Å": {"Cl141–Ga125": 2.49, "Si137–F134": 1.81, "Si137–Cl141": 2.15}, "bonded_neighbours_Å": {"Ga125": "O116 1.89, O102 1.90, F109 1.94, F131 1.98, F129 2.09, Cl141 2.49", "F134": "Si137 1.81, Ga118 1.94", "Si137": "F134 1.81, Cl140 2.02, Cl138 2.08, Cl141 2.15, Cl139 2.17", "Cl141": "Si137 2.15, Ga125 2.49"}, "bader_charges_e": {"Ga125": 2.08, "F134": -0.84, "Si137": 3.05, "Cl141": -0.67, "sum over the atoms from the gas": 0.25}, "gap_eV": {"r²SCAN+rVV10": 2.91, "HSE06-D3(BJ)": 3.91}, "dipole_e_Å": 0.16, "other_bonds_since_the_reactants": "Ga118–Cl139 formed"}, {"state": "the saddle", "is": "a saddle", "energy_eV": -0.37, "lengths_Å": {"Cl141–Ga125": 2.26, "Si137–F134": 1.7, "Si137–Cl141": 2.69}, "angles_deg": {"Si137–Cl141–Ga125": 115, "Cl141–Si137–F134": 72}, "imaginary_wavenumber_per_cm": 115, "bonded_neighbours_Å": {"Ga125": "O116 1.92, O102 1.93, F109 1.98, F131 2.03, F129 2.16, Cl141 2.26", "F134": "Si137 1.70, Ga118 2.04", "Si137": "F134 1.70, Cl140 2.02, Cl138 2.03, Cl139 2.07, Cl141 2.69", "Cl141": "Ga125 2.26, Si137 2.69"}, "bader_charges_e": {"Ga125": 2.04, "F134": -0.86, "Si137": 3.04, "Cl141": -0.57}, "gap_eV": {"r²SCAN+rVV10": 3.1, "HSE06-D3(BJ)": 4.11}, "dipole_e_Å": 0.33, "other_bonds_since_the_reactants": "Ga118–Cl139 formed"}, {"state": "the path's end", "is": "a minimum", "energy_eV": -0.87, "lengths_Å": {"Cl141–Ga125": 2.17, "Si137–F134": 1.65, "Si137–Cl141": 3.69}, "bonded_neighbours_Å": {"Ga125": "O102 1.95, O116 1.95, F109 2.02, F131 2.04, F129 2.25, Cl141 2.17", "F134": "Si137 1.65, Ga118 2.08", "Si137": "F134 1.65, Cl138 1.99, Cl140 1.99, Cl139 2.01", "Cl141": "Ga125 2.17"}, "bader_charges_e": {"Ga125": 2.01, "F134": -0.85, "Si137": 3.12, "Cl141": -0.58}, "gap_eV": {"r²SCAN+rVV10": 2.58, "HSE06-D3(BJ)": 3.58}, "dipole_e_Å": 0.36}, {"state": "the surface after the step", "is": "a minimum", "lengths_Å": {"Cl141–Ga125": 3.58}, "bonded_neighbours_Å": {"Ga125": "O102 1.85, O116 1.87, F109 1.93, F131 1.94, F129 1.98", "Cl141": "Ga118 2.14"}, "bader_charges_e": {"Ga125": 2.1, "Cl141": -0.56}, "gap_eV": {"r²SCAN+rVV10": 3.0, "HSE06-D3(BJ)": 4.03}, "band_edges_from_the_vacuum_eV": {"r²SCAN+rVV10": {"highest_filled": -8.51, "lowest_empty": -5.51}, "HSE06-D3(BJ)": {"highest_filled": -9.19, "lowest_empty": -5.16}}, "dipole_e_Å": 0.05, "other_bonds_since_the_reactants": "Ga118–Cl141 formed"}, {"state": "the leaving gas", "is": "a molecule of SiCl₃F", "lengths_Å": {"Si137–F134": 1.57}, "bonded_neighbours_Å": {"F134": "Si137 1.57", "Si137": "F134 1.57, Cl139 2.01, Cl140 2.01, Cl138 2.01"}, "bader_charges_e": {"F134": -0.86, "Si137": 3.14}, "homo_lumo_gap_eV": {"r²SCAN+rVV10": 7.46, "HSE06-D3(BJ)": 8.19}}]}, "structures": {"about": "Positions in Å of the reacting groups and the atoms that hold them, with the vacuum along +z. The minima and saddles are r²SCAN+rVV10's. The slab is periodic in its plane, so two bonded atoms may be printed a cell apart.", "the path's start": "O102 4.34 0.03 13.72; F109 5.74 2.13 14.81; O116 2.87 2.14 14.85; Ga118 2.99 4.00 14.87; Ga125 4.27 0.98 15.36; F129 5.91 -0.08 16.09; F131 2.82 -0.01 16.26; F134 4.32 4.11 16.29; Si137 3.68 3.79 17.95; Cl138 2.77 3.25 19.74; Cl139 1.77 4.15 16.99; Cl140 4.87 5.28 18.63; Cl141 4.56 1.84 17.67", "the saddle": "O102 4.34 0.06 13.78; F109 5.75 2.16 14.78; O116 2.85 2.17 14.85; Ga118 2.98 3.99 14.82; Ga125 4.27 1.02 15.45; F129 5.99 -0.11 16.11; F131 2.73 -0.02 16.26; F134 4.09 4.32 16.51; Si137 3.22 4.19 17.96; Cl138 3.08 3.31 19.79; Cl139 1.41 3.92 17.00; Cl140 3.49 6.12 18.48; Cl141 4.48 1.85 17.54", "the path's end": "O102 4.32 0.08 13.82; F109 5.75 2.16 14.76; O116 2.81 2.21 14.91; Ga118 3.01 4.00 14.77; Ga125 4.25 1.05 15.51; F129 6.05 -0.16 16.14; F131 2.69 -0.01 16.28; F134 3.63 4.60 16.66; Si137 2.58 4.95 17.88; Cl138 3.43 4.43 19.60; Cl139 0.98 3.86 17.34; Cl140 2.17 6.90 17.81; Cl141 4.56 1.87 17.50", "the deeper bound state": "O102 4.32 0.01 13.66; F109 5.67 2.12 14.78; O116 2.83 2.13 14.86; Ga118 3.13 3.97 14.88; Ga125 4.18 0.94 15.26; Ga126 7.41 -0.94 15.25; Ga128 10.08 0.95 15.29; F131 2.78 0.02 16.28; F132 10.39 1.89 17.20; F134 3.98 4.08 16.41; Si137 11.33 2.71 18.23; Cl138 12.42 4.09 17.26; Cl139 10.12 3.52 19.60; Cl140 5.79 0.00 16.69; Cl141 12.53 1.32 19.04"}, "notes_on_the_results": {"doubts": ["What leaves is still bonded at the path's end (Ga118–F134), yet its leaving costs little or nothing. The surface's rearrangement afterwards probably hides that cost, so the desorption energy and the largest rise may be far too low."]}, "run_times": ["search for a molecule's low forms with the learned potential OrbMol-v2, 2 runs (5 atoms): 13 to 18 s each on 8 vCPUs (AMD EPYC).", "search for the step's paths with the learned potential PET-MAD and D3(BJ) (141 atoms): 5,199 s on 16 vCPUs (AMD EPYC).", "r²SCAN+rVV10 relaxation, with the learned potential PET-MAD choosing the steps, 12 runs (136 to 141 atoms): 41 to 192 s each on 16 vCPUs (AMD EPYC, Intel Xeon).", "r²SCAN+rVV10 single point, with a search for lower electronic states, 15 runs (136 to 141 atoms): 69 to 268 s each on 16 vCPUs (AMD EPYC, Intel Xeon).", "r²SCAN+rVV10 relaxation of a molecule in the DFT code, with the learned potential PET-MAD choosing the steps, 3 runs (5 atoms): 16 to 36 s each on 8 vCPUs (AMD EPYC).", "r²SCAN+rVV10 single point of a molecule in the DFT code, with a search for lower electronic states, 5 runs (5 atoms): 22 to 37 s each on 8 vCPUs (AMD EPYC).", "r²SCAN+rVV10 search for saddles and their ends in the DFT code, with the learned potential PET-MAD choosing the steps, 2 runs (141 atoms): 295 to 845 s each on 16 vCPUs (AMD EPYC).", "rev-vdW-DF2 single point of a molecule in the DFT code, with a search for lower electronic states, 4 runs (5 atoms): 15 to 28 s each on 8 vCPUs (AMD EPYC).", "RPBE single point of a molecule in the DFT code, with a search for lower electronic states, 4 runs (5 atoms): 8 to 15 s each on 8 vCPUs (AMD EPYC).", "HSE06-D3(BJ) single point of a molecule in the DFT code, with a search for lower electronic states, 4 runs (5 atoms): 16 to 28 s each on 8 vCPUs (AMD EPYC).", "ωB97M-V single point of a molecule in the DFT code, with a search for lower electronic states, 4 runs (5 atoms): 55 to 99 s each on 8 vCPUs (AMD EPYC).", "rev-vdW-DF2 single point, with a search for lower electronic states, 5 runs (136 to 141 atoms): 44 to 89 s each on 16 vCPUs (AMD EPYC).", "RPBE single point, with a search for lower electronic states, 5 runs (136 to 141 atoms): 32 to 56 s each on 16 vCPUs (AMD EPYC).", "HSE06-D3(BJ) single point, with a search for lower electronic states, 2 runs (136 atoms): 14 to 18 s each on one H200.", "ωB97M-V single point, with a search for lower electronic states, 4 runs (136 to 141 atoms): 35 to 42 s each on one H100.", "rev-vdW-DF2 single points on 4 structures in the DFT code, with a search for lower electronic states (141 atoms): 257 s on 16 vCPUs (AMD EPYC).", "RPBE single points on 4 structures in the DFT code, with a search for lower electronic states (141 atoms): 207 s on 16 vCPUs (AMD EPYC).", "HSE06-D3(BJ) single points on 4 structures in the DFT code, with a search for lower electronic states (141 atoms): 54 s on one H200.", "ωB97M-V single points on 4 structures in the DFT code, with a search for lower electronic states (141 atoms): 137 s on one H100.", "r²SCAN+rVV10 force constants by finite differences in the DFT code, 5 runs (136 to 141 atoms): 608 to 1,139 s each on 16 vCPUs (AMD EPYC).", "r²SCAN+rVV10 force constants by finite differences in the DFT code, 2 runs (5 atoms): 74 to 139 s each on 8 vCPUs (AMD EPYC).", "search for bound states with the learned potential PET-MAD and D3(BJ) (141 atoms): 225 s on 16 vCPUs (AMD EPYC).", "HSE06-D3(BJ) single point, with a search for lower electronic states, 3 runs (136 to 141 atoms): 16 to 25 s each on one H100.", "ωB97M-V single point, with a search for lower electronic states (136 atoms): 46 s on one H200.", "search for low forms with the learned potential PET-MAD and D3(BJ) (136 atoms): 863 s on 16 vCPUs (Intel Xeon).", "r²SCAN+rVV10 relaxation of a molecule in the DFT code, with the learned potential OrbMol-v2 choosing the steps, 2 runs (5 atoms): 16 to 17 s each on 16 vCPUs (AMD EPYC)."]}